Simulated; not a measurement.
{"formula": "Ca2PdZn4Si3", "space_group": "P-4m2", "property": "optical response and colour of a metal", "method": {"name": "r²SCAN", "program": "dft", "known_error": "In our tests on 21 metals, its reflectance near 633 nm missed the measured one by 4 percentage points in the median, but by 19 to 28 in copper, TiN and AuAl₂, and in an earlier test by 38 in VN."}, "notes": ["The spectrum is that of independent particles, without local fields or spin–orbit coupling. The free electrons' damping isn't calculated, but taken as 0.1 eV. The transitions between bands are smeared by 0.1 eV, and their lifetimes, which would smooth peaks and dips, are left out.", "A reflectance is a flat surface's at normal incidence, and the colour is that of its mirror reflection in daylight. They and ε are means over polarisations. The film is free-standing and has that mean ε, and the sunlight is AM1.5G. The sphere is far smaller than the wavelength, and a value for a range is a mean over photon energy. The dip is the lowest clear local minimum from 390 to 750 nm, and its place is only rough.", "The lowest plasmon is taken as the first energy at which ε₁ rises through zero with an ε₂ under 2, or under 5 if that zero is sharp. The strongest peak of energy loss can lie far higher. Over 8 eV ε₁ often grazes zero, so the plasmon can be many eV wide, and another zero could have counted. Its energy hasn't been tested against measurement."], "structure": {"cell": {"a": 4.08, "c": 10.662}, "sites": [["Ca", "2g", 0, 0.5, 0.2492], ["Pd", "1a", 0, 0, 0], ["Zn", "1c", 0.5, 0.5, 0.5], ["Zn", "1d", 0, 0, 0.5], ["Zn", "2g", 0, 0.5, 0.8615], ["Si", "1b", 0.5, 0.5, 0], ["Si", "2g", 0, 0.5, 0.6371]], "relaxed_in": "r²SCAN", "starting_structure": "a calculated one from the Alexandria database"}, "values": {"unscreened_plasma_energy_of_free_electrons_eV": 4.3, "least_unscreened_plasma_energy_over_polarisations_eV": 2.92, "polarisation_of_plasmon_and_onset": "across c", "lowest_plasmon_eV": 13.87, "interband_onset_eV": null, "reflectance_percent": {"450 nm": 53, "550 nm": 46, "633 nm": 44, "650 nm": 42}, "permittivity_at_633_nm": {"ε1": 9.4, "ε2": 17}, "dip_in_reflectance": {"wavelength_nm": 720, "reflectance_percent": 36}, "interband_ε2": {"0.5 eV": 30, "0.75 eV": 27, "1 eV": 25, "1.25 eV": 15, "1.5 eV": 12, "2 eV": 18, "3 eV": 19, "5 eV": 8.5}, "colour_CIELAB": {"L*": 74, "a*": 2, "b*": -5, "C*": 6}, "sunlight_absorbed_by_an_opaque_piece_percent": 47, "daylight_through_a_10_nm_film_percent": 26, "width_of_hyperbolic_range_eV": 0.0, "absorption_of_a_small_sphere_in_water_um2_per_um3": {"400 to 700 nm": 11, "700 to 1350 nm": 8.8}, "mean_interband_ε2_from_800_to_2500_nm": 21}, "ground_state": {"method": "r²SCAN", "program": "dft", "energy_above_hull_meV_per_atom": 81, "magnetic_order": "none"}, "notes_on_the_results": {"notes": ["The free electrons' plasma energy is 4.30 eV (4.9 across c and 2.9 along c). The plasmon is given for light polarised across c, where the crystal conducts best. That polarisation's ε₁ first rises through zero at 1.60 eV, but with an ε₂ of 7.9 that is too damped to count as a plasmon. The lowest zero that is sharp, or has little loss, is the plasmon at 13.87 eV.", "Up to 8 eV, the mean ε₂ of the transitions between bands has a local peak of 23 at 2.8 eV. For light polarised across c, the ε₂ of the transitions between bands is already over 1 at 0.3 eV, the lowest energy that is looked at, so no onset is given. A clear window, in which it stays under 1 just above the plasmon, is looked for only where the plasmon lies under 5 eV.", "At 633 nm, by axis, ε is 9.4 + 11i across c and 9.3 + 30i along c. Depending on the polarisation, it reflects 38% across c and 56% along c, a contrast of 18 points.", "Between 0.5 and 5 eV, a small sphere of it in water absorbs with its most prominent peak at 1.55 eV, where its cross-section for each volume is 14 μm² per μm³ and ε is −0.97 + 8.3i for the polarisation that absorbs most. By 5 eV that cross-section has risen further, to 63. The sphere's plasmon needs ε₁ near −3.5 and a small ε₂.", "From 0.49 eV to 1.59 eV, ε₁ is negative for one polarisation and positive for another, and that is the widest of several such stretches. But to count as hyperbolic it has to be larger in size than ε₂ in both, and no such range is 0.05 eV wide. Within that stretch it comes nearest at 0.70 eV, where ε is −35 + 33i across c and 19 + 29i along c."]}, "run_times": {"this_property": ["r²SCAN single point with independent-particle optics (10 atoms, 324 k-points, 162-point k-mesh for the optics, 119 bands, k·p interpolation between the k-points): 3.0 min on 4 vCPUs (Intel Xeon)."]}}